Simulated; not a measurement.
{"formula": "AgCuHgSiSe4", "space_group": "I-4", "property": "electronic permittivity and Born charges", "method": {"name": "HSE06 perturbation theory, with the ions held, on the structure from r²SCAN", "program": "dft", "known_error": "In our tests of HSE06 on 19 crystals without moments, the electronic permittivity was typically 2% from the measured one, and at worst 35% too low."}, "notes": ["The structure's stability wasn't tested in HSE06.", "The remaining notes are on the crystal's structure and ground state.", "The ground state's two gaps alone don't show whether spin–orbit coupling has inverted the bands.", "r²SCAN puts Cu's and Ag's filled d levels too high, so such a compound's gap is typically 0.6 to 1.1 eV too narrow, and can close."], "caution": "Some of these results are doubtful; see the notes after them.", "structure": {"cell": {"a": 5.863, "c": 11.213}, "sites": [["Ag", "2a", 0, 0, 0], ["Cu", "2b", 0, 0, 0.5], ["Hg", "2c", 0, 0.5, 0.25], ["Si", "2d", 0, 0.5, 0.75], ["Se", "8g", 0.2034, 0.2641, 0.625]], "relaxed_in": "r²SCAN", "starting_structure": "a calculated one from the Open Quantum Materials Database"}, "values": {"electronic_permittivity": null, "refractive_index": null, "principal_refractive_indices": null, "birefringence": null, "reflectance_below_the_gap": null, "electronic_polarisability_Å3_per_formula_unit": null, "electronic_permittivity_tensor": null, "born_charges_e": null}, "ground_state": {"method": "r²SCAN", "program": "dft", "energy_above_hull_meV_per_atom": 8, "magnetic_order": "none"}, "notes_on_the_results": {"notes": ["The numbers that follow are only as calculated, and are too unsure to count as results. The response to a field didn't converge with the k-points of our usual mesh, and no finer one was run.", "Electronic permittivity ε∞, with the ions held: 8.22 in the plane of a and b and 7.39 along c, with a mean of 7.94. Well below the gap and above the vibrations, the mean gives a refractive index of 2.819, and the birefringence is 0.149, with the lower index for a field along c.", "Born charges in e, as means over directions: Ag +1.19, Cu +1.04, Hg +2.92 (principal values +1.99, +3.38 and +3.38), Si +2.66 (principal values +2.07, +2.96 and +2.96), Se −1.95 (principal values −3.09, −1.55 and −1.22).", "Where the gap without exact exchange is narrow or closed, as it is here, HSE06's electronic permittivity can be far off.", "Spin–orbit coupling may invert the bands, and these values, which leave it out, could then be far off."]}, "run_times": {"this_property": ["HSE06 single point (8 atoms, 4×4×4 k-mesh): 34 s on 16 vCPUs (AMD EPYC).", "HSE06 DFPT permittivity and Born charges with their ground state (8 atoms, 4×4×4 k-mesh): 17 min on 16 vCPUs (Intel Xeon).", "Together these used 4.7 vCPU-hours."]}}